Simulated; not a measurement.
{"formula": "SnV3S6", "space_group": "P6_322", "property": "Mössbauer parameters", "of": {"nucleus": "119Sn"}, "method": {"name": "r²SCAN", "program": "dft", "known_error": "In our tests its isomer shifts missed 27 measured ones by 0.12 mm/s on average, and its splittings were typically a quarter off, and too large for tin(II)."}, "notes": ["The parameters are for atoms at rest. Velocities are for the γ ray of 23.87 keV. The splitting has the sign of eQVzz, for the excited level's tabulated quadrupole moment Q of −132 mb (Stone, IAEA, INDC(NDS)-0833, 2021).", "The hyperfine field rests on the calculated magnetic order, leaves out its orbital and dipolar parts, and isn't given as a value. At Sb in Pd₂MnSb it was 15% too large (Phys. Rev. C 13, OSTI 7362589).", "The isomer shift is against CaSnO₃ or SnO₂, from the density at the nucleus by a straight line that is fitted to the measured shifts of 27 sites. How well it ranks similar crystals hasn't been tested.", "Spin–orbit coupling is left out, which can move the gradients at and beside Sn. In our tests it moved some heavy elements' by next to nothing, and Bi's in Bi₂Se₃ by over half.", "The gradients are those of the magnetic state, whose order, uneven filling of the orbitals or slight distortion can give a site a gradient or an asymmetry that the structure's symmetry forbids.", "The remaining notes are on the crystal's structure and ground state.", "Without a U, r²SCAN can turn an insulating sulfide or selenide with moments into a metal, as r²SCAN did GaV₄S₈ in our tests, though most such metals had no gap in HSE06 either.", "r²SCAN can give a metal moments that are too large, or that the real one lacks, and can choose the wrong order."], "caution": "The crystal's structure or ground state is in some doubt; see the notes after the results.", "structure": {"cell": {"a": 5.619, "c": 14.255}, "sites": [["Sn", "2c", "1/3", "2/3", 0.25], ["V", "2a", 0, 0, 0], ["V", "4f", "1/3", "2/3", 0.5007], ["S", "12i", -0.0001, 0.333, 0.3984]], "relaxed_in": "r²SCAN", "starting_structure": "a guess, made by putting other elements into another crystal's structure, and relaxing or resizing it with learned potentials"}, "values": {"sites": {"Sn": {"isomer_shift_mm_per_s": 3.74, "quadrupole_splitting_mm_per_s": 0.19, "Vzz_1e21_V_per_m2": -2.3, "asymmetry": 0.09, "Vzz_axis": "along c", "contact_hyperfine_field_T": null}}}, "ground_state": {"method": "r²SCAN", "program": "dft", "energy_above_hull_meV_per_atom": 77, "magnetic_order": "antiferromagnetic"}, "notes_on_the_results": {"notes": ["At Sn the calculation gives a contact hyperfine field of zero.", "By Löwdin's projections, Sn's valence shell holds 1.85 s and 1.58 p electrons, of which the p orbital along the axis of Vzz holds 0.55 electrons, and the two across it 0.52 each on average. These counts move charge from anions to cations, so they compare only between sites with like neighbours, and to about 0.03 electron. In our tests an imbalance of under 0.2 electron followed the gradient poorly. In a few test crystals an s electron was worth about +3.6 mm/s of shift, and a p electron −0.4.", "The remaining notes are on the crystal's structure and ground state.", "In its magnetic order, a distortion strains the crystal by up to 0.4% and shifts atoms by up to 0.02 Å, which is averaged out in the structure that is given."]}, "run_times": {"this_property": ["r²SCAN single point with electric field gradients, 2 runs (40 atoms, spin-polarised): 1.8 min (60 k-points) and 6.2 min (144 k-points) on 16 vCPUs (AMD EPYC).", "r²SCAN single point (40 atoms, 200 k-points, spin-polarised): 19 min on 16 vCPUs (Intel Xeon).", "Together these used 7.3 vCPU-hours."]}}